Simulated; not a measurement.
{"title": "Infrared bands before and after a step. First ligand exchange, on 4H-SiC(0001), with one OH on each top Si atom: SiMe₃(NMe₂) binds at O–H and loses NMe₂ as HNMe₂", "sort": "first ligand exchange", "process": "Steps of this sort occur in an inhibitor's adsorption for area-selective deposition. These molecules and this surface are one of many combinations that were calculated for comparison, and need not be a working process.", "equation": "O–H* + SiMe₃(NMe₂) → O–SiMe₃* + HNMe₂", "notation": "A star marks what is bound to the surface. Me is methyl and NMe₂ is dimethylamido.", "surface": "4H-SiC(0001), with one OH on each top Si atom", "molecules": ["SiMe₃(NMe₂), (dimethylamino)trimethylsilane (DMATMS)", "HNMe₂, dimethylamine"], "series": [{"series": "on several surfaces: SiMe₃(NMe₂) binds at X–H and loses NMe₂ as HNMe₂", "what_changes": "the surface", "here": "4H-SiC(0001), with one OH on each top Si atom"}], "method": {"structures": "The slab was cut from the bulk crystal, with 4 bilayers and an H-capped back. The lowest bilayer and its H are held. The best arrangements from annealing with the learned potential PET-MAD-S were at most 0.01 eV lower in DFT. The cell has r²SCAN+rVV10's own lattice constants. The full, ordered layer is an idealised ending. It ends on a hexagonally stacked bilayer, which is one of this polytype's two sorts of terrace. A learned potential (or in a few steps a rule) proposed the step's product, and r²SCAN+rVV10 in our DFT code relaxed it and the surface before the step. Lower forms may exist. The periodic cell is 10.65 by 10.65 Å at 120°, with about 10 Å of vacuum along z. For this record each method relaxed all but the 36 held atoms again, in that same cell, by our quasi-Newton optimiser on VASP's forces, to 0.015 eV/Å unless a doubt says otherwise.", "dft": "Plane-wave PAW DFT in VASP 6.6.1, with a cutoff of 520 eV, the Γ point alone, Gaussian smearing of 0.01 eV, a dipole correction, and no spin unless a note says so. A value is r²SCAN+rVV10's unless it names another method.", "vibrations": "Each method's force constants are from central differences of its forces, at ±0.03 Å, or ±0.015 Å for an H on C, N, O, F or another H. Only the atoms whose positions are listed move: the added and the reacting groups, some other groups whose bond to H the step stretches, shortens or turns, and some of the atoms that hold them. The others are held in place, and atoms that a translation of the slab relates share their constants.", "bands": "A band gathers nearby modes with one assignment, and gives their summed intensity and their mean wavenumber, weighted by the intensities of r²SCAN+rVV10's modes. Another method's modes, and those with every moving H replaced by D, are matched by overlap, and left out where that is poor. Modes under 300 cm⁻¹ aren't given, nor the slab's own, nor most that are dark because like groups move out of phase. A band's coupling is the kinetic energy that the held neighbours would have as free masses, as a share of its own. It's stated from 4%, where the band is less sure, and the band is left out from 8%, or from 30% for a ligand's own motion. Some that are given still lie among the slab's own phonons, and would mix with them.", "assignments": "Our code makes the assignments, by each bond's share of the potential energy and the bends' kinetic energies. Shares are rough for bends, and for bonds in a ring or a bridge, so a name with a share under half is unsure too. “On” lists a group's bonded neighbours, and a dash says nothing of a bond's order. Symmetric and antisymmetric compare a bridge's bonds to like atoms, and otherwise the like bonds of the atom that is named first. A skeletal bend changes the directions of the named atom's bonds to heavy atoms. Its share is scaled down above 1100 cm⁻¹, where such motion is mostly recoil. A group is called hydrogen-bonded if its H points towards a C, N, O or F within 2.2 Å, and weakly so within 2.6 Å. Those limits are 2.3 and 2.9 Å for a heavier chalcogen or halogen, and 1.8 and 2.05 Å for a hydride. A force constant is the Cartesian one between the bond's two atoms, along the bond, and not a valence one.", "intensities": "An intensity is the usual double-harmonic one, per mole of cells, for only the named directions of the field. The normal one is from the slope of the whole cell's dipole, so it includes the slab's screening, and is that for a field in the vacuum. That slope is found from the forces in fields of ±0.1 V/Å. The in-plane one sums both directions, from PBEsol's Born charges by perturbation theory, with no dipole correction. These are rough on so few k-points, and what their sum misses zero by is taken off the slab's own heavy atoms. ", "anharmonicity": "“With anharmonicity” is an estimate for stretches of H, which takes each bond as a Morse oscillator whose exponent is from DFT's forces at ±0.06 Å, with one exponent for all of a carbon's H. It's rough for hydrogen-bonded groups."}, "known_errors": ["Against 31 measured bands of groups on semiconductors, r²SCAN+rVV10's wavenumbers (with anharmonicity for stretches of H, and otherwise harmonic) are a median 0.6% off, or 12 cm⁻¹, with 12 too high. 30 are within 6%, and the worst is 7% off. Of 23 differences of 20 cm⁻¹ or more between like bands, 23 have the right sign, and their median error is 30%. That passed our marks, which were a median of 2.5%, nine in ten within 6%, four signs in five, and differences to 50%.", "Intensities weren't checked on surfaces. In 21 measured bands of 8 small gases, r²SCAN+rVV10's are a median 18% off, and lie between 0.7 and 1.6 times the measured ones, which are themselves unsure by 10 to 20%.", "On 10 structures, letting one more shell of atoms move moved the bands above 1200 cm⁻¹ by a median of under 0.1% (at most 0.9%), and moved or split the lower ones by a median 0.7% (at most 7.4%). The former's intensities of over 10 km/mol changed by a median of under 1% (at most 87%).", "On 10 structures, a cutoff of 800 eV with finer grids (or on a metal a finer k-mesh and semicore shells) moved the bands above 1200 cm⁻¹ by a median 0.4% (at most 0.9%), and moved or split the lower ones by a median 0.2% (at most 2.1%). The former's intensities of over 10 km/mol changed by a median 3% (at most 25%).", "Wavenumbers are unscaled, and are for this one structure at rest, with its periodic images moving in phase. Overtones, Fermi resonances, line widths, temperature, other conformers and sites, and coupling to groups that are held are all left out."], "before_the_step": {"moving_atoms": "Si₃H₃O₃", "modes_given": "9 of 27", "bands": [{"assignment": "O–H stretch of hydrogen-bonded OH on Si", "at": "O111 O113 O115", "modes": 3, "harmonic_per_cm": {"r²SCAN+rVV10": 3648, "rev-vdW-DF2": 3497, "PBEsol": 3466}, "range_per_cm": [3644, 3657], "with_anharmonicity_per_cm": 3448, "harmonic_with_D_per_cm": 2655, "bond_Å": {"r²SCAN+rVV10": 0.971, "rev-vdW-DF2": 0.983, "PBEsol": 0.986}, "force_constant_eV_per_Å2": 45.4, "hydrogen_bond": "2.14 Å from H to O"}, {"assignment": "bend of OH on Si", "at": "O111 O113 O115", "modes": 3, "harmonic_per_cm": {"r²SCAN+rVV10": 1023, "rev-vdW-DF2": 1012, "PBEsol": 1018}, "range_per_cm": [999, 1026], "harmonic_with_D_per_cm": 761}, {"assignment": "Si–O stretch of OH on Si", "at": "O111 O113 O115", "modes": 3, "harmonic_per_cm": {"r²SCAN+rVV10": 878, "rev-vdW-DF2": 843, "PBEsol": 854}, "range_per_cm": [848, 881], "by_field_per_cm": {"normal": 880, "in_plane": 872}, "harmonic_with_D_per_cm": 876, "bond_Å": {"r²SCAN+rVV10": 1.654, "rev-vdW-DF2": 1.67, "PBEsol": 1.665}, "force_constant_eV_per_Å2": 23.5}], "strongest_left_out_for_their_coupling": ["torsion of OH on Si"], "agreement": "rev-vdW-DF2's wavenumbers lie a mean 3.1% below r²SCAN+rVV10's, and it agrees on the order of 1 of 1 pair of bands 20 to 200 cm⁻¹ apart. PBEsol's wavenumbers lie a mean 2.7% below r²SCAN+rVV10's, and it agrees on the order of 1 of 1 pair of bands 20 to 200 cm⁻¹ apart.", "positions_Å": "Si86 -2.65 7.71 14.01; Si87 -5.31 9.20 14.01; Si88 -5.31 12.28 14.01; O111 -2.55 7.78 15.66; H112 -3.35 8.15 16.07; O113 -5.21 9.13 15.66; H114 -6.01 8.76 16.07; O115 -5.21 12.20 15.66; H116 -6.01 11.83 16.07"}, "after_the_step": {"moving_atoms": "Si₄C₃H₁₁O₃", "modes_given": "36 of 63", "bands": [{"assignment": "O–H stretch of hydrogen-bonded OH on Si", "at": "O111", "modes": 1, "harmonic_per_cm": {"r²SCAN+rVV10": 3739, "rev-vdW-DF2": 3602, "PBEsol": 3563}, "with_anharmonicity_per_cm": 3544, "harmonic_with_D_per_cm": 2721, "bond_Å": {"r²SCAN+rVV10": 0.965, "rev-vdW-DF2": 0.976, "PBEsol": 0.979}, "force_constant_eV_per_Å2": 47.3, "hydrogen_bond": "2.15 Å from H to C"}, {"assignment": "O–H stretch of weakly hydrogen-bonded OH on Si", "at": "O115", "modes": 1, "harmonic_per_cm": {"r²SCAN+rVV10": 3691, "rev-vdW-DF2": 3541, "PBEsol": 3535}, "with_anharmonicity_per_cm": 3494, "harmonic_with_D_per_cm": 2686, "bond_Å": {"r²SCAN+rVV10": 0.968, "rev-vdW-DF2": 0.98, "PBEsol": 0.982}, "force_constant_eV_per_Å2": 46.3, "hydrogen_bond": "2.27 Å from H to O"}, {"assignment": "antisymmetric C–H stretch of CH₃ on Si", "at": "C134 C138 C142", "modes": 6, "harmonic_per_cm": {"r²SCAN+rVV10": 3101, "rev-vdW-DF2": 3015, "PBEsol": 3043}, "range_per_cm": [3085, 3144], "by_field_per_cm": {"normal": 3095, "in_plane": 3105}, "with_anharmonicity_per_cm": 2974, "harmonic_with_D_per_cm": 2292, "normal_intensity_km_per_mol": {"r²SCAN+rVV10": 17, "rev-vdW-DF2": 15, "PBEsol": 4.5}, "bond_Å": {"r²SCAN+rVV10": 1.093, "rev-vdW-DF2": 1.102, "PBEsol": 1.102}, "force_constant_eV_per_Å2": 30.3}, {"assignment": "symmetric C–H stretch of CH₃ on Si", "at": "C134 C138 C142", "modes": 3, "harmonic_per_cm": {"r²SCAN+rVV10": 3019, "rev-vdW-DF2": 2938, "PBEsol": 2956}, "range_per_cm": [3011, 3020], "with_anharmonicity_per_cm": 2891, "harmonic_with_D_per_cm": 2171, "normal_intensity_km_per_mol": {"r²SCAN+rVV10": 9.5, "rev-vdW-DF2": 9.4, "PBEsol": 8.9}, "bond_Å": {"r²SCAN+rVV10": 1.094, "rev-vdW-DF2": 1.103, "PBEsol": 1.104}, "force_constant_eV_per_Å2": 30.0}, {"assignment": "antisymmetric deformation of CH₃ on Si", "at": "C134 C138 C142", "modes": 6, "harmonic_per_cm": {"r²SCAN+rVV10": 1459, "rev-vdW-DF2": 1419, "PBEsol": 1392}, "range_per_cm": [1427, 1481], "by_field_per_cm": {"normal": 1466, "in_plane": 1456}, "harmonic_with_D_per_cm": 1053}, {"assignment": "umbrella of CH₃ on Si", "at": "C134 C138 C142", "modes": 3, "harmonic_per_cm": {"r²SCAN+rVV10": 1266, "rev-vdW-DF2": 1238, "PBEsol": 1206}, "range_per_cm": [1258, 1277], "by_field_per_cm": {"normal": 1275, "in_plane": 1261}, "harmonic_with_D_per_cm": 1002, "normal_intensity_km_per_mol": {"r²SCAN+rVV10": 32, "rev-vdW-DF2": 27, "PBEsol": 36}, "in_plane_intensity_km_per_mol": {"PBEsol": 78}}, {"assignment": "antisymmetric Si–O stretch of O on two Si", "at": "O113", "modes": 1, "harmonic_per_cm": {"r²SCAN+rVV10": 1053, "rev-vdW-DF2": 1010, "PBEsol": 1022}, "harmonic_with_D_per_cm": 1054, "bond_Å": {"r²SCAN+rVV10": 1.65, "rev-vdW-DF2": 1.666, "PBEsol": 1.662}, "force_constant_eV_per_Å2": 21.4}, {"assignment": "bend of OH on Si", "at": "O115", "modes": 1, "harmonic_per_cm": {"r²SCAN+rVV10": 971, "rev-vdW-DF2": 958, "PBEsol": 929}}, {"assignment": "bend of OH on Si", "at": "O111", "share_percent": 61, "mixed_with": "Si–O stretch of OH on Si (19%)", "modes": 1, "harmonic_per_cm": {"r²SCAN+rVV10": 934, "rev-vdW-DF2": 909, "PBEsol": 894}}, {"assignment": "Si–O stretch of OH on Si", "at": "O111 O115", "share_percent": 55, "mixed_with": "rock of CH₃ on Si (23%)", "modes": 2, "harmonic_per_cm": {"r²SCAN+rVV10": 868, "rev-vdW-DF2": 840, "PBEsol": 836}, "range_per_cm": [861, 879], "by_field_per_cm": {"normal": 878, "in_plane": 864}, "bond_Å": {"r²SCAN+rVV10": 1.65, "rev-vdW-DF2": 1.665, "PBEsol": 1.664}, "force_constant_eV_per_Å2": 24.0}, {"assignment": "rock of CH₃ on Si", "at": "C134 C138 C142", "share_percent": 60, "mixed_with": "Si–O stretch of OH on Si (19%)", "modes": 3, "harmonic_per_cm": {"r²SCAN+rVV10": 851, "rev-vdW-DF2": 831, "PBEsol": 819}, "range_per_cm": [836, 875], "by_field_per_cm": {"normal": 869, "in_plane": 849}}, {"assignment": "rock of CH₃ on Si", "at": "C134 C138 C142", "share_percent": 64, "mixed_with": "antisymmetric Si–C stretch of CH₃ on Si (24%)", "modes": 2, "harmonic_per_cm": {"r²SCAN+rVV10": 769, "rev-vdW-DF2": 751, "PBEsol": 736}, "range_per_cm": [766, 778], "harmonic_with_D_per_cm": 630, "normal_intensity_km_per_mol": {"r²SCAN+rVV10": 1.6, "rev-vdW-DF2": 1.8, "PBEsol": 1.2}}, {"assignment": "Si–C stretch of CH₃ on Si", "at": "C138 C142", "share_percent": 56, "mixed_with": "rock of CH₃ on Si (31%)", "modes": 2, "harmonic_per_cm": {"r²SCAN+rVV10": 674, "rev-vdW-DF2": 657, "PBEsol": 657}, "range_per_cm": [670, 680], "harmonic_with_D_per_cm": 570, "normal_intensity_km_per_mol": {"r²SCAN+rVV10": 0.1, "rev-vdW-DF2": 0.2, "PBEsol": 0.3}, "bond_Å": {"r²SCAN+rVV10": 1.865, "rev-vdW-DF2": 1.876, "PBEsol": 1.868}, "force_constant_eV_per_Å2": 14.9}, {"assignment": "rock of CH₃ on Si", "at": "C134 C138 C142", "share_percent": 56, "mixed_with": "antisymmetric Si–C stretch of CH₃ on Si (21%); Si–C stretch of CH₃ on Si (16%)", "modes": 2, "harmonic_per_cm": {"r²SCAN+rVV10": 664, "rev-vdW-DF2": 655, "PBEsol": 646}, "harmonic_with_D_per_cm": 517, "normal_intensity_km_per_mol": {"r²SCAN+rVV10": 0.1, "rev-vdW-DF2": 0.0, "PBEsol": 0.3}, "in_plane_intensity_km_per_mol": {"PBEsol": 0.9}}, {"assignment": "torsion of CH₃ on Si", "at": "C134 C138 C142", "share_percent": 70, "mixed_with": "skeletal bend at Si on three C and O (20%)", "coupling_percent": 28, "modes": 2, "harmonic_per_cm": {"r²SCAN+rVV10": 314, "rev-vdW-DF2": 296}, "range_per_cm": [312, 324], "normal_intensity_km_per_mol": {"r²SCAN+rVV10": 0.2, "rev-vdW-DF2": 1.4}}], "strongest_left_out_for_their_coupling": ["torsion of OH on Si", "skeletal bend at Si on three C and O"], "agreement": "rev-vdW-DF2's wavenumbers lie a mean 2.9% below r²SCAN+rVV10's, and it agrees on the order of 19 of 19 pairs of bands 20 to 200 cm⁻¹ apart. PBEsol's wavenumbers lie a mean 3.6% below r²SCAN+rVV10's, and it agrees on the order of 19 of 19 pairs of bands 20 to 200 cm⁻¹ apart."}, "difference_spectrum": {"about": "r²SCAN+rVV10's harmonic spectrum of the moving groups alone, after the step less before, for a field along the normal, with Gaussian lines 20 cm⁻¹ wide at half height. These are its largest peaks above 1120 cm⁻¹ that come from the bands given, each as the km/mol of one line of the same height. A band that only shifts makes a loss beside a gain, though one of the two can be too low or too weak to be listed. Gases aren't included. Nor are any groups that were held, whose intensities can change by as much or more, as an adsorbate screens or turns them.", "peaks": [{"per_cm": 3739, "mostly": "O–H stretch of hydrogen-bonded OH on Si"}, {"per_cm": 3691, "mostly": "O–H stretch of weakly hydrogen-bonded OH on Si"}, {"per_cm": 3647, "mostly": "O–H stretch of hydrogen-bonded OH on Si"}, {"per_cm": 3090, "gain": 11, "mostly": "antisymmetric C–H stretch of CH₃ on Si"}, {"per_cm": 3020, "gain": 9.5, "mostly": "symmetric C–H stretch of CH₃ on Si"}, {"per_cm": 1480, "gain": 3.9, "mostly": "antisymmetric deformation of CH₃ on Si"}, {"per_cm": 1447, "gain": 2.3, "mostly": "antisymmetric deformation of CH₃ on Si"}, {"per_cm": 1276, "gain": 30, "mostly": "umbrella of CH₃ on Si"}], "held_groups": "By PBEsol's forces in fields of ±0.1 V/Å, and with each bond as a local mode, the held bonds' stretches' summed normal intensity goes from 62 to 39 km/mol for 9 O–H."}, "run_times": ["r²SCAN+rVV10 relaxation in VASP, after a rough warm-up in PBEsol, 2 runs (132 to 144 atoms): 321 to 481 s each on 32 vCPUs (AMD EPYC).", "r²SCAN+rVV10 force constants and dipole derivatives by finite differences in VASP, after a rough warm-up in PBEsol, 9 runs (132 to 144 atoms): 922 to 11,468 s each on 32 vCPUs (AMD EPYC).", "r²SCAN+rVV10 forces in two fields along the normal in VASP, after a rough warm-up in PBEsol, 2 runs (132 to 144 atoms): 386 to 537 s each on 32 vCPUs (AMD EPYC, Intel Xeon).", "rev-vdW-DF2 relaxation in VASP, after a rough warm-up in PBEsol, 2 runs (132 to 144 atoms): 533 to 1,280 s each on 16 vCPUs (AMD EPYC).", "rev-vdW-DF2 force constants and dipole derivatives by finite differences in VASP, after a rough warm-up in PBEsol, 9 runs (132 to 144 atoms): 844 to 6,265 s each on 16 vCPUs (AMD EPYC, Intel Xeon).", "rev-vdW-DF2 forces in two fields along the normal in VASP, after a rough warm-up in PBEsol, 2 runs (132 to 144 atoms): 454 to 565 s each on 16 vCPUs (AMD EPYC, Intel Xeon).", "PBEsol relaxation in VASP, after a rough warm-up in PBEsol, 2 runs (132 to 144 atoms): 603 to 1,785 s each on 16 vCPUs (AMD EPYC).", "PBEsol force constants and dipole derivatives by finite differences in VASP, after a rough warm-up in PBEsol, 9 runs (132 to 144 atoms): 449 to 3,792 s each on 16 vCPUs (AMD EPYC, Intel Xeon).", "PBEsol Born charges by perturbation theory in VASP, after a rough warm-up in PBEsol, 2 runs (132 to 144 atoms): 1,629 to 2,381 s each on 16 vCPUs (AMD EPYC).", "PBEsol forces in two fields along the normal in VASP, after a rough warm-up in PBEsol, 2 runs (132 to 144 atoms): 322 to 343 s each on 16 vCPUs (AMD EPYC)."]}